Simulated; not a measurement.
{"formula": "BaTe", "space_group": "P6_3/mmc", "property": "point defect", "of": {"defect": "Sr on Ba's site"}, "method": {"name": "r²SCAN+rVV10 supercell at one k-point, searched from several starting structures in PBEsol, corrected for its size, and set against HSE06's band edges", "program": "VASP 6.6.1, with our DFT code for the band edges and the permittivity, and pydefect 0.10.1 for the correction"}, "notes": ["Charges from +2 to −2 were calculated, in a supercell of 48 atoms whose images lie 9.6 Å apart. There, at one mean-value k-point, away from Γ, VASP relaxed 16 defect structures with PBEsol, and then, with r²SCAN+rVV10, the best at each charge that the defect held. A relaxation stops, often at its first step in the second functional, once it is predicted to gain under 4 meV more in the first or 8 meV in the second, and that gain is counted. One that runs out of steps may have up to 50 meV left. The size correction (after Kumagai and Oba) uses a static permittivity of 9.3 to 13.2 by axis.", "An electron that might trap itself beside it wasn't sought. Only the nearest neighbours are listed, so longer bonds may be left out.", "The remaining notes are on the crystal's structure and ground state.", "The gap in r²SCAN+rVV10 is typically 20 to 30% too narrow, by our tests."], "structure": {"cell": {"a": 4.803, "c": 8.586}, "sites": [["Ba", "2c", "1/3", "2/3", 0.25], ["Te", "2a", 0, 0, 0]], "relaxed_in": "r²SCAN+rVV10", "starting_structure": "a calculated one from the Alexandria database"}, "values": {"host_band_gap_eV": 2.01, "stable_charges": [0], "transition_levels": [], "formation_energy_with_fermi_level_at_valence_band_top_eV": {"+2": null, "0": 0.24}, "formation_energy_with_fermi_level_in_mid_gap_eV": 0.24, "growth_for_these_energies": {"favours_the_defect": "most", "chemical_potentials_from_elements_at_0_K_eV": {"Sr": -0.3, "Ba": -0.29}, "in_equilibrium_with": ["solid SrTe from the Materials Project"]}}, "ground_state": {"method": "r²SCAN+rVV10", "program": "our DFT code", "energy_above_hull_meV_per_atom": 79, "magnetic_order": "none"}, "notes_on_the_results": {"notes": ["Aligned by the mean electrostatic potential, HSE06's valence-band top lies 0.24 eV below r²SCAN+rVV10's, and its conduction-band bottom 0.24 eV above r²SCAN+rVV10's, whose gap is 1.53 eV with the supercell's settings. These values leave out spin–orbit coupling, which narrows the ground state's gap by 0.09 eV. Unless it is said below, a deep level stays put while those edges move, so its depth changes by that edge's shift.", "The defect came out neutral at every Fermi level, with no level in the gap, but it isn't known whether it can turn positive.", "At a charge of 0, it has 6 Te at 3.44 Å, where Ba had 6 Te at 3.51 Å.", "At a charge of +2 it or the atoms near it can rearrange, but the best such structure that was found didn't come out stable: it has 6 Te at 3.31 to 3.34 Å, where Ba had 6 Te at 3.51 Å, and lies 0.3 Å off the site, and 2 Te atoms have moved 0.7 Å towards the defect's site, and two Te have formed a bond of 2.90 Å.", "Lower forms of this crystal don't count as competing phases. So where a listed phase is only such a form with defects in it, as judged by its atoms' distances to their neighbours, its energy is raised by this crystal's height above that form.", "With two or more holes, this defect may have a lower structure than the search found, since the atoms around it can then bond or move in more ways than were tried. So the values that this is likeliest to change aren't given, and the others are for the structures that were found.", "The remaining notes are on the crystal's structure and ground state.", "The crystal lies 79 meV per atom above another structure of this formula, a measured one (COD 9008602) in space group Fm-3m."], "on_the_method": {"known_error": "This sort of defect wasn't checked systematically, but donors' levels deeper than 0.1 eV were 0.4 eV from measured ones on average, and anion vacancies' 0.6 eV; formation energies were 0.5 eV off for Schottky and Frenkel pairs, nearly all in halides, and a like calculation of neutral oxygen vacancies was 0.8 eV off."}}, "run_times": {"this_property": ["Our DFT code, r²SCAN single point, 2 runs (4 atoms): 4 s (75 k-points) and 5 s (320 k-points) on 4 vCPUs (AMD EPYC).", "Our DFT code, r²SCAN single point with band energies, 3 runs (4 atoms): from 5 s (75 k-points, bands at 19 k-points) to 7 s (144 k-points, bands at 4 k-points) on 4 vCPUs, summing to 19 s.", "Our DFT code, HSE06 single point with band energies (4 atoms, 75 k-points, bands at 1 k-point): 20 s on 16 vCPUs (Intel Xeon).", "Our DFT code, r²SCAN DFPT Γ-point phonons, permittivity and Born charges with their ground state (4 atoms, 144 k-points, 405-point k-mesh for the density and further k-points of its own for the field's response): 99 s on 4 vCPUs (Intel Xeon).", "pydefect, finite-size charge corrections, 17 runs: 2 to 6 s each on 4 vCPUs, summing to 49 s.", "Its runs, timed or not, include those on the perfect crystal, and any on an element, but not those behind its hull of competing phases."]}}